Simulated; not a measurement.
{"formula": "C9H24Ga2N2", "space_group": "P2/c", "property": "band gap", "method": {"name": "HSE06, without phonons or spin–orbit coupling, but for the values that name the coupling", "program": "dft", "known_error": "In our tests on crystals of molecules or rare-gas atoms, HSE06's gap was 2 to 4.6 eV narrower than our G₀W₀'s and 3.8 narrower than one measured band gap, though 0.3 above one edge of absorption."}, "notes": ["HSE06's band edges were sought on its k-mesh, at points where the ground state's bands lie at or near their edges, and where its own levels pointed to a narrower gap. So a place that symmetry doesn't fix is usually taken from those bands, and is only rough.", "Coordinates of k are in the reciprocal axes of the conventional cell."], "structure": {"cell": {"a": 7.586, "b": 7.204, "c": 12.528, "beta": 114.56}, "sites": [["N", "4g", 0.1711, 0.1941, 0.2909], ["H", "4g", -0.0057, 0.0154, 0.6773], ["H", "4g", 0.1639, 0.3291, 0.8151], ["H", "4g", 0.1655, 0.2819, 0.6205], ["H", "4g", 0.1797, 0.0796, 0.5454], ["H", "4g", 0.1972, 0.2907, 0.9616], ["H", "4g", 0.2249, 0.2154, 0.1397], ["H", "4g", 0.2685, 0.4211, 0.2236], ["H", "4g", 0.3815, 0.3984, 0.9327], ["H", "4g", 0.3454, 0.003, 0.4188], ["H", "4g", 0.3795, 0.2338, 0.6027], ["H", "4g", 0.3655, -0.01, 0.2824], ["H", "4g", 0.4728, 0.1786, 0.3798], ["Ga", "4g", 0.1125, 0.3669, 0.4096], ["C", "2e", 0, 0.0728, 0.25], ["C", "4g", 0.1687, 0.3046, 0.1895], ["C", "4g", 0.2245, 0.3883, 0.9034], ["C", "4g", 0.2214, 0.2262, 0.5594], ["C", "4g", 0.3494, 0.0842, 0.3465]], "relaxed_in": "r²SCAN+rVV10", "starting_structure": "a measured one from the Crystallography Open Database"}, "values": {"band_gap_eV": 6.12, "gap_type": "indirect", "valence_top_at": "near k = (0.16, 0, 0.29)", "conduction_bottom_at": "Γ", "least_direct_gap_eV": 6.17, "least_direct_gap_at": "Γ", "band_gap_with_spin_orbit_eV": 6.12}, "ground_state": {"method": "r²SCAN+rVV10", "program": "dft", "energy_above_hull_meV_per_atom": 160, "band_gap_eV": 5.17, "magnetic_order": "none"}, "notes_on_the_results": {"notes": ["At their nearest, the two edges' k-points lie 0.25 Å⁻¹ apart.", "Spin–orbit coupling doesn't change the gap in r²SCAN on this structure, and so is taken not to change HSE06's.", "The remaining notes are on the crystal's structure and ground state.", "Its volume ends 7% smaller than in the measured structure from which it began. The calculation leaves out thermal and zero-point expansion."]}, "run_times": {"this_property": ["HSE06 single point with band energies (74 atoms, 12 k-points, bands at 7 k-points): 25 s on 16 vCPUs (AMD EPYC).", "r²SCAN single point, 2 runs (74 atoms): 11 s (18 k-points) and 12 s (60 k-points) on 16 vCPUs.", "r²SCAN single point with band energies, 3 runs (74 atoms, 18 k-points): from 7 s (bands at 11 k-points) to 19 s (bands at 69 k-points) on 16 vCPUs (AMD EPYC), summing to 36 s.", "r²SCAN+SOC single point with band energies (74 atoms, 18 k-points, with a search for the band edges over many further k-points): 21 s on 16 vCPUs (AMD EPYC).", "Together these used 28 vCPU-minutes.", "Of these, the runs added for a study of the band edges with spin–orbit coupling (methods run: r²SCAN, r²SCAN+SOC) used 21 vCPU-minutes.", "A calculation may also rest on runs that weren't added for it."]}}